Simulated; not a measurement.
{"series": "Pd in the voids of amorphous conductors", "what_changes": "the host", "about": "These values are gathered from the members' own records, and the series may have further members that aren't given here. A pair of members is compared in the methods that have both. The methods disagree on it if two put it in opposite orders, each by more than any stated margin, and it's otherwise too close to tell if one is within that margin. Signs are counted likewise. A percentage is null where the mean size is within the margin. Agreement between methods doesn't show that they're right.", "quantities": [{"quantity": "the mean solution energy of an extra atom that was put into a void, against its element, in eV", "methods_and_checks": [{"for": ["amorphous Al₆₀Ti₄₀", "amorphous Co₅₀Ta₅₀", "amorphous Co₅₀Ti₅₀", "amorphous Co₅₀Zr₅₀", "amorphous Co₅₅W₄₅", "amorphous Cu₅₀Ta₅₀", "amorphous Cu₅₀Zr₅₀", "amorphous Ir₄₅Ta₅₅", "amorphous Ni₅₀Ta₅₀", "amorphous Ni₅₀Zr₅₀", "amorphous Ni₅₅W₄₅", "amorphous Ru₅₀Ta₅₀", "amorphous Ru₅₀Ti₅₀", "amorphous Ru₅₀Zr₅₀", "amorphous Ru₇₀Ta₃₀", "amorphous Ti₆₀Ni₄₀"], "about": "Plane-wave PAW DFT, on paths that a learned potential proposed, in cells of 100 to 120 atoms that learned potentials quenched. The other methods are single points on them, and PBEsol's and RPBE's are scaled to their own volumes. This missed its check. In 16 scored cases in glasses of metals alone, the main method's mean barrier was on average 48% from the measured activation energy of diffusion (Hahn et al., 1987; Dörner and Mehrer, 1991; Sharma et al., 1994; Faupel et al., 2003; Rigoni et al., 2024), and too low in all, where our mark was 20%. So these single hops' barriers and rates shouldn't be taken for those of long-range diffusion. Changes between guests in one glass were off by a mean of 0.18 eV, or 65% of their measured size, and 8 of the 8 over 0.3 eV had the right sign. Ag's mean barrier in CuZr was 32% over a doubtful measurement that we had set aside beforehand. No solution energy was checked. Sites differ, so in nitrides and carbides a case's mean solution energy has a standard error of about 0.24 eV (34% of its typical size), and its mean barrier one of 0.23 eV (18%). In other hosts those are 0.16 eV (26%) and 0.18 eV (16%)."}, {"for": ["amorphous Co₂₀Fe₆₀B₂₀", "amorphous Co₆₉W₁₄P₁₇", "amorphous Pd₈₀Si₂₀", "amorphous Ru₇₂B₂₈", "amorphous Ru₈₀P₂₀"], "about": "Plane-wave PAW DFT, on paths that a learned potential proposed, in cells of 100 to 120 atoms that learned potentials quenched. The other methods are single points on them, and PBEsol's and RPBE's are scaled to their own volumes. This missed its check. In 16 scored cases in Pd–Cu–Si and Fe–Ni–B glasses, the main method's mean barrier was on average 58% from the measured activation energy of diffusion (as tabulated by Faupel et al., Rev. Mod. Phys., 2003), and too low in all, where our mark was 25%. So these single hops' barriers and rates shouldn't be taken for those of long-range diffusion. Changes between guests in one glass were off by a mean of 0.84 eV, or 95% of their measured size, and 29 of the 45 over 0.3 eV had the right sign. No solution energy was checked. Sites differ, so in nitrides and carbides a case's mean solution energy has a standard error of about 0.24 eV (34% of its typical size), and its mean barrier one of 0.23 eV (18%). In other hosts those are 0.16 eV (26%) and 0.18 eV (16%)."}, {"for": ["amorphous Hf₄₁Si₁₁N₄₈", "amorphous MoN", "amorphous Mo₂C", "amorphous Mo₃₆Si₁₈N₄₆", "amorphous NbN", "amorphous Ru₃₇Ta₃₇N₂₆", "amorphous Ru₄₆W₂₈N₂₆", "amorphous TaB₂", "amorphous TaC", "amorphous TaN", "amorphous Ta₂N", "amorphous Ta₃₆Si₁₄N₅₀", "amorphous Ta₃₉Al₁₄N₄₇", "amorphous Ta₄N", "amorphous Ta₄N₅", "amorphous Ta₄₀W₃₅Si₂₅", "amorphous Ta₅₀C₂₅N₂₅", "amorphous Ta₅₀N₃₂O₁₈", "amorphous Ta₅₀Si₂₀N₃₀", "amorphous Ta₇₅Si₂₅", "amorphous TiB₂", "amorphous TiN", "amorphous TiSi", "amorphous Ti₃₅Al₁₅N₅₀", "amorphous Ti₃₅Si₂₂N₄₃", "amorphous Ti₃₇Al₂₇C₃₆", "amorphous Ti₃₈B₂₅N₃₇", "amorphous Ti₄₂C₁₇N₄₁", "amorphous Ti₄₂Si₈N₅₀", "amorphous Ti₄₇N₃₃O₂₀", "amorphous VN", "amorphous WN", "amorphous WSi₂", "amorphous W₂C", "amorphous W₂N", "amorphous W₃₆Si₁₄N₅₀", "amorphous W₄N", "amorphous W₅₀Si₂₀N₃₀", "amorphous W₆₄B₂₀N₁₆", "amorphous ZrB₂", "amorphous Zr₄₁Si₁₁N₄₈"], "about": "Plane-wave PAW DFT, on paths that a learned potential proposed, in cells of 100 to 120 atoms that learned potentials quenched. The other methods are single points on them, and PBEsol's and RPBE's are scaled to their own volumes. This missed its check. It rests on three loose measurements of Cu's activation energy, with a mark of 25% on average. The last probably includes the energy of solution, and our mean top over the element is 58% under it. We found no value that we could use for amorphous Ta–N, Ta–Si–N, Ti–Si–N, W–N or a carbide. In 32 scored cases in metallic glasses the same barrier was on average 53% off, and too low in all. So these single hops' barriers and rates shouldn't be taken for those of long-range diffusion. No solution energy was checked. Sites differ, so in nitrides and carbides a case's mean solution energy has a standard error of about 0.24 eV (34% of its typical size), and its mean barrier one of 0.23 eV (18%). In other hosts those are 0.16 eV (26%) and 0.18 eV (16%)."}], "members": [{"member": "amorphous Al₆₀Ti₄₀"}, {"member": "amorphous Co₂₀Fe₆₀B₂₀"}, {"member": "amorphous Co₅₀Ta₅₀"}, {"member": "amorphous Co₅₀Ti₅₀"}, {"member": "amorphous Co₅₀Zr₅₀"}, {"member": "amorphous Co₅₅W₄₅"}, {"member": "amorphous Co₆₉W₁₄P₁₇"}, {"member": "amorphous Cu₅₀Ta₅₀", "note": "In 5 of 6 places it took a host atom's site.", "PBEsol": -0.2}, {"member": "amorphous Cu₅₀Zr₅₀", "note": "In 1 of 6 places it took a host atom's site. Its record has doubts on 2 of 6 places.", "r²SCAN": -0.86, "PBEsol": -0.81}, {"member": "amorphous Hf₄₁Si₁₁N₄₈", "note": "In 2 of 6 places it took a host atom's site.", "PBEsol": -0.61, "RPBE": -0.36}, {"member": "amorphous Ir₄₅Ta₅₅", "note": "In 3 of 6 places it took a host atom's site.", "PBEsol": -0.3}, {"member": "amorphous MoN", "note": "Its record has doubts on 2 of 6 places.", "RPBE": 1.04}, {"member": "amorphous Mo₂C", "note": "In 1 of 6 places it took a host atom's site. Its record has doubts on 2 of 6 places.", "PBEsol": 1.27}, {"member": "amorphous Mo₃₆Si₁₈N₄₆"}, {"member": "amorphous NbN", "note": "In 3 of 6 places it took a host atom's site. Its record has doubts on 2 of 6 places.", "r²SCAN": 0.53, "PBEsol": 0.35, "RPBE": 0.7}, {"member": "amorphous Ni₅₀Ta₅₀", "note": "In 4 of 6 places it took a host atom's site.", "r²SCAN": 0.15, "PBEsol": 0.05}, {"member": "amorphous Ni₅₀Zr₅₀", "note": "In 3 of 6 places it took a host atom's site.", "r²SCAN": -0.91, "PBEsol": -0.9, "RPBE": -0.84}, {"member": "amorphous Ni₅₅W₄₅", "note": "In 6 of 6 places it took a host atom's site. Its record has doubts on 1 of 6 places.", "r²SCAN": 0.0, "PBEsol": -0.11}, {"member": "amorphous Pd₈₀Si₂₀", "note": "In 3 of 6 places it took a host atom's site. Its record has doubts on 1 of 6 places.", "PBEsol": 0.23, "RPBE": 0.29}, {"member": "amorphous Ru₃₇Ta₃₇N₂₆", "r²SCAN": 0.86, "PBEsol": 0.62, "RPBE": 0.81}, {"member": "amorphous Ru₄₆W₂₈N₂₆", "note": "Its record has doubts on 1 of 6 places.", "r²SCAN": 0.37, "RPBE": 0.5}, {"member": "amorphous Ru₅₀Ta₅₀", "note": "In 3 of 6 places it took a host atom's site. Its record has doubts on 1 of 6 places.", "r²SCAN": 0.03, "PBEsol": -0.08, "RPBE": -0.01}, {"member": "amorphous Ru₅₀Ti₅₀", "note": "5 of 6 places gave a value. In 2 of 6 places it took a host atom's site.", "PBEsol": -0.36, "RPBE": -0.22}, {"member": "amorphous Ru₅₀Zr₅₀", "note": "In 2 of 6 places it took a host atom's site.", "r²SCAN": -0.62, "PBEsol": -0.73}, {"member": "amorphous Ru₇₀Ta₃₀", "note": "In 2 of 6 places it took a host atom's site. Its record has doubts on 1 of 6 places.", "PBEsol": -0.23, "RPBE": -0.07}, {"member": "amorphous Ru₇₂B₂₈", "note": "In 3 of 6 places it took a host atom's site.", "PBEsol": 1.28, "RPBE": 1.27}, {"member": "amorphous Ru₈₀P₂₀", "note": "In 2 of 6 places it took a host atom's site.", "r²SCAN": 0.82, "PBEsol": 0.67, "RPBE": 0.74}, {"member": "amorphous TaB₂", "note": "In 1 of 6 places it took a host atom's site. Its record has doubts on 2 of 6 places.", "r²SCAN": 0.6, "PBEsol": 0.26}, {"member": "amorphous TaC", "note": "Its record has doubts on 4 of 6 places.", "PBEsol": -0.98}, {"member": "amorphous TaN", "note": "In 1 of 6 places it took a host atom's site. Its record has doubts on 2 of 6 places.", "r²SCAN": 0.27, "PBEsol": 0.07, "RPBE": 0.38}, {"member": "amorphous Ta₂N", "note": "In 2 of 6 places it took a host atom's site. Its record has doubts on 2 of 6 places.", "r²SCAN": -0.39, "PBEsol": -0.62, "RPBE": -0.4}, {"member": "amorphous Ta₃₆Si₁₄N₅₀"}, {"member": "amorphous Ta₃₉Al₁₄N₄₇", "note": "Its record has doubts on 2 of 6 places.", "r²SCAN": 0.93}, {"member": "amorphous Ta₄N", "note": "In 1 of 6 places it took a host atom's site. Its record has doubts on 1 of 6 places.", "r²SCAN": -0.93, "PBEsol": -1.03, "RPBE": -0.85}, {"member": "amorphous Ta₄N₅", "note": "Its record has doubts on 1 of 6 places.", "PBEsol": 0.35, "RPBE": 0.68}, {"member": "amorphous Ta₄₀W₃₅Si₂₅", "note": "Its record has doubts on 3 of 6 places.", "r²SCAN": 0.17, "PBEsol": 0.03, "RPBE": 0.18}, {"member": "amorphous Ta₅₀C₂₅N₂₅", "note": "Its record has doubts on 4 of 6 places.", "PBEsol": 0.01, "RPBE": 0.35}, {"member": "amorphous Ta₅₀N₃₂O₁₈", "note": "In 1 of 6 places it took a host atom's site. Its record has doubts on 1 of 6 places.", "r²SCAN": 0.82, "PBEsol": 0.76, "RPBE": 0.99}, {"member": "amorphous Ta₅₀Si₂₀N₃₀", "note": "In 3 of 6 places it took a host atom's site. Its record has doubts on 2 of 6 places.", "r²SCAN": -0.37, "PBEsol": -0.4, "RPBE": -0.33}, {"member": "amorphous Ta₇₅Si₂₅", "note": "In 1 of 6 places it took a host atom's site.", "r²SCAN": 0.59, "PBEsol": 0.44, "RPBE": 0.52}, {"member": "amorphous TiB₂"}, {"member": "amorphous TiN", "note": "3 of 4 places gave a value. In 1 of 4 places it took a host atom's site. Its record has doubts on 2 of 4 places.", "RPBE": 0.25}, {"member": "amorphous TiSi", "note": "In 2 of 6 places it took a host atom's site.", "r²SCAN": -0.72, "PBEsol": -0.72, "RPBE": -0.67}, {"member": "amorphous Ti₃₅Al₁₅N₅₀", "note": "In 1 of 6 places it took a host atom's site. Its record has doubts on 1 of 6 places.", "PBEsol": 0.07, "RPBE": 0.36}, {"member": "amorphous Ti₃₅Si₂₂N₄₃"}, {"member": "amorphous Ti₃₇Al₂₇C₃₆", "note": "Its record has doubts on 1 of 6 places.", "r²SCAN": -0.89, "PBEsol": -1.04, "RPBE": -0.82}, {"member": "amorphous Ti₃₈B₂₅N₃₇", "PBEsol": 0.28}, {"member": "amorphous Ti₄₂C₁₇N₄₁", "note": "Its record has doubts on 3 of 6 places.", "r²SCAN": 0.35, "PBEsol": 0.08}, {"member": "amorphous Ti₄₂Si₈N₅₀", "note": "Its record has doubts on 3 of 6 places.", "PBEsol": -0.24, "RPBE": 0.1}, {"member": "amorphous Ti₄₇N₃₃O₂₀", "note": "In 1 of 6 places it took a host atom's site. Its record has doubts on 1 of 6 places.", "PBEsol": 1.11, "RPBE": 1.44}, {"member": "amorphous Ti₆₀Ni₄₀"}, {"member": "amorphous VN"}, {"member": "amorphous WN", "note": "Its record has doubts on 2 of 6 places.", "r²SCAN": 0.63, "PBEsol": 0.36, "RPBE": 0.83}, {"member": "amorphous WSi₂", "note": "In 1 of 6 places it took a host atom's site. Its record has doubts on 1 of 6 places.", "r²SCAN": -1.08, "PBEsol": -1.33, "RPBE": -1.06}, {"member": "amorphous W₂C", "note": "In 2 of 6 places it took a host atom's site. Its record has doubts on 2 of 6 places.", "r²SCAN": 0.88, "PBEsol": 0.67, "RPBE": 0.85}, {"member": "amorphous W₂N", "note": "Its record has doubts on 3 of 6 places.", "PBEsol": -0.33, "RPBE": 0.04}, {"member": "amorphous W₃₆Si₁₄N₅₀", "note": "Its record has doubts on 1 of 6 places.", "PBEsol": 0.38, "RPBE": 0.72}, {"member": "amorphous W₄N", "note": "In 1 of 6 places it took a host atom's site. Its record has doubts on 2 of 6 places.", "PBEsol": 0.44, "RPBE": 0.61}, {"member": "amorphous W₅₀Si₂₀N₃₀", "note": "In 3 of 6 places it took a host atom's site. Its record has doubts on 2 of 6 places.", "PBEsol": -0.2}, {"member": "amorphous W₆₄B₂₀N₁₆", "note": "In 3 of 6 places it took a host atom's site. Its record has doubts on 1 of 6 places.", "PBEsol": 0.67, "RPBE": 0.76}, {"member": "amorphous ZrB₂", "r²SCAN": -0.38, "PBEsol": -0.6, "RPBE": -0.36}, {"member": "amorphous Zr₄₁Si₁₁N₄₈", "note": "In 1 of 6 places it took a host atom's site. Its record has doubts on 1 of 6 places.", "PBEsol": -0.35, "RPBE": -0.05}]}, {"quantity": "the mean barrier of the lowest single hop that was found from where it came to rest, in eV", "methods_and_checks": [{"for": ["amorphous Al₆₀Ti₄₀", "amorphous Co₅₀Ta₅₀", "amorphous Co₅₀Ti₅₀", "amorphous Co₅₀Zr₅₀", "amorphous Co₅₅W₄₅", "amorphous Cu₅₀Ta₅₀", "amorphous Cu₅₀Zr₅₀", "amorphous Ir₄₅Ta₅₅", "amorphous Ni₅₀Ta₅₀", "amorphous Ni₅₀Zr₅₀", "amorphous Ni₅₅W₄₅", "amorphous Ru₅₀Ta₅₀", "amorphous Ru₅₀Ti₅₀", "amorphous Ru₅₀Zr₅₀", "amorphous Ru₇₀Ta₃₀", "amorphous Ti₆₀Ni₄₀"], "about": "Plane-wave PAW DFT, on paths that a learned potential proposed, in cells of 100 to 120 atoms that learned potentials quenched. The other methods are single points on them, and PBEsol's and RPBE's are scaled to their own volumes. This missed its check. In 16 scored cases in glasses of metals alone, the main method's mean barrier was on average 48% from the measured activation energy of diffusion (Hahn et al., 1987; Dörner and Mehrer, 1991; Sharma et al., 1994; Faupel et al., 2003; Rigoni et al., 2024), and too low in all, where our mark was 20%. So these single hops' barriers and rates shouldn't be taken for those of long-range diffusion. Changes between guests in one glass were off by a mean of 0.18 eV, or 65% of their measured size, and 8 of the 8 over 0.3 eV had the right sign. Ag's mean barrier in CuZr was 32% over a doubtful measurement that we had set aside beforehand. No solution energy was checked. Sites differ, so in nitrides and carbides a case's mean solution energy has a standard error of about 0.24 eV (34% of its typical size), and its mean barrier one of 0.23 eV (18%). In other hosts those are 0.16 eV (26%) and 0.18 eV (16%)."}, {"for": ["amorphous Co₂₀Fe₆₀B₂₀", "amorphous Co₆₉W₁₄P₁₇", "amorphous Pd₈₀Si₂₀", "amorphous Ru₇₂B₂₈", "amorphous Ru₈₀P₂₀"], "about": "Plane-wave PAW DFT, on paths that a learned potential proposed, in cells of 100 to 120 atoms that learned potentials quenched. The other methods are single points on them, and PBEsol's and RPBE's are scaled to their own volumes. This missed its check. In 16 scored cases in Pd–Cu–Si and Fe–Ni–B glasses, the main method's mean barrier was on average 58% from the measured activation energy of diffusion (as tabulated by Faupel et al., Rev. Mod. Phys., 2003), and too low in all, where our mark was 25%. So these single hops' barriers and rates shouldn't be taken for those of long-range diffusion. Changes between guests in one glass were off by a mean of 0.84 eV, or 95% of their measured size, and 29 of the 45 over 0.3 eV had the right sign. No solution energy was checked. Sites differ, so in nitrides and carbides a case's mean solution energy has a standard error of about 0.24 eV (34% of its typical size), and its mean barrier one of 0.23 eV (18%). In other hosts those are 0.16 eV (26%) and 0.18 eV (16%)."}, {"for": ["amorphous Hf₄₁Si₁₁N₄₈", "amorphous MoN", "amorphous Mo₂C", "amorphous Mo₃₆Si₁₈N₄₆", "amorphous NbN", "amorphous Ru₃₇Ta₃₇N₂₆", "amorphous Ru₄₆W₂₈N₂₆", "amorphous TaB₂", "amorphous TaC", "amorphous TaN", "amorphous Ta₂N", "amorphous Ta₃₆Si₁₄N₅₀", "amorphous Ta₃₉Al₁₄N₄₇", "amorphous Ta₄N", "amorphous Ta₄N₅", "amorphous Ta₄₀W₃₅Si₂₅", "amorphous Ta₅₀C₂₅N₂₅", "amorphous Ta₅₀N₃₂O₁₈", "amorphous Ta₅₀Si₂₀N₃₀", "amorphous Ta₇₅Si₂₅", "amorphous TiB₂", "amorphous TiN", "amorphous TiSi", "amorphous Ti₃₅Al₁₅N₅₀", "amorphous Ti₃₅Si₂₂N₄₃", "amorphous Ti₃₇Al₂₇C₃₆", "amorphous Ti₃₈B₂₅N₃₇", "amorphous Ti₄₂C₁₇N₄₁", "amorphous Ti₄₂Si₈N₅₀", "amorphous Ti₄₇N₃₃O₂₀", "amorphous VN", "amorphous WN", "amorphous WSi₂", "amorphous W₂C", "amorphous W₂N", "amorphous W₃₆Si₁₄N₅₀", "amorphous W₄N", "amorphous W₅₀Si₂₀N₃₀", "amorphous W₆₄B₂₀N₁₆", "amorphous ZrB₂", "amorphous Zr₄₁Si₁₁N₄₈"], "about": "Plane-wave PAW DFT, on paths that a learned potential proposed, in cells of 100 to 120 atoms that learned potentials quenched. The other methods are single points on them, and PBEsol's and RPBE's are scaled to their own volumes. This missed its check. It rests on three loose measurements of Cu's activation energy, with a mark of 25% on average. The last probably includes the energy of solution, and our mean top over the element is 58% under it. We found no value that we could use for amorphous Ta–N, Ta–Si–N, Ti–Si–N, W–N or a carbide. In 32 scored cases in metallic glasses the same barrier was on average 53% off, and too low in all. So these single hops' barriers and rates shouldn't be taken for those of long-range diffusion. No solution energy was checked. Sites differ, so in nitrides and carbides a case's mean solution energy has a standard error of about 0.24 eV (34% of its typical size), and its mean barrier one of 0.23 eV (18%). In other hosts those are 0.16 eV (26%) and 0.18 eV (16%)."}], "members": [{"member": "amorphous Al₆₀Ti₄₀"}, {"member": "amorphous Co₂₀Fe₆₀B₂₀"}, {"member": "amorphous Co₅₀Ta₅₀"}, {"member": "amorphous Co₅₀Ti₅₀"}, {"member": "amorphous Co₅₀Zr₅₀"}, {"member": "amorphous Co₅₅W₄₅"}, {"member": "amorphous Co₆₉W₁₄P₁₇"}, {"member": "amorphous Cu₅₀Ta₅₀", "note": "In 5 of 6 places it took a host atom's site.", "r²SCAN": 1.36, "PBEsol": 1.34}, {"member": "amorphous Cu₅₀Zr₅₀", "note": "In 1 of 6 places it took a host atom's site. Its record has doubts on 2 of 6 places.", "r²SCAN": 0.76, "PBEsol": 0.77, "RPBE": 0.71}, {"member": "amorphous Hf₄₁Si₁₁N₄₈", "note": "In 2 of 6 places it took a host atom's site.", "r²SCAN": 1.46, "RPBE": 1.34}, {"member": "amorphous Ir₄₅Ta₅₅", "note": "In 3 of 6 places it took a host atom's site.", "PBEsol": 1.71, "RPBE": 1.56}, {"member": "amorphous MoN", "note": "Its record has doubts on 2 of 6 places.", "r²SCAN": 1.35, "PBEsol": 1.39, "RPBE": 1.19}, {"member": "amorphous Mo₂C", "note": "In 1 of 6 places it took a host atom's site. Its record has doubts on 2 of 6 places.", "r²SCAN": 1.58, "PBEsol": 1.63}, {"member": "amorphous Mo₃₆Si₁₈N₄₆"}, {"member": "amorphous NbN", "note": "In 3 of 6 places it took a host atom's site. Its record has doubts on 2 of 6 places.", "r²SCAN": 2.23, "PBEsol": 2.33, "RPBE": 1.96}, {"member": "amorphous Ni₅₀Ta₅₀", "note": "In 4 of 6 places it took a host atom's site.", "r²SCAN": 1.46, "RPBE": 1.26}, {"member": "amorphous Ni₅₀Zr₅₀", "note": "In 3 of 6 places it took a host atom's site.", "r²SCAN": 1.07, "PBEsol": 1.07, "RPBE": 0.99}, {"member": "amorphous Ni₅₅W₄₅", "note": "In 6 of 6 places it took a host atom's site. Its record has doubts on 1 of 6 places.", "r²SCAN": 1.92, "PBEsol": 1.97, "RPBE": 1.74}, {"member": "amorphous Pd₈₀Si₂₀", "note": "In 3 of 6 places it took a host atom's site. Its record has doubts on 1 of 6 places.", "r²SCAN": 1.04, "RPBE": 0.96}, {"member": "amorphous Ru₃₇Ta₃₇N₂₆", "PBEsol": 1.58, "RPBE": 1.54}, {"member": "amorphous Ru₄₆W₂₈N₂₆", "note": "Its record has doubts on 1 of 6 places.", "r²SCAN": 1.39, "PBEsol": 1.4, "RPBE": 1.28}, {"member": "amorphous Ru₅₀Ta₅₀", "note": "In 3 of 6 places it took a host atom's site. Its record has doubts on 1 of 6 places.", "r²SCAN": 1.24, "PBEsol": 1.26, "RPBE": 1.16}, {"member": "amorphous Ru₅₀Ti₅₀", "note": "5 of 6 places gave a value. In 2 of 6 places it took a host atom's site.", "PBEsol": 1.29}, {"member": "amorphous Ru₅₀Zr₅₀", "note": "5 of 6 places gave a value. In 2 of 6 places it took a host atom's site.", "r²SCAN": 1.01, "PBEsol": 1.01, "RPBE": 0.93}, {"member": "amorphous Ru₇₀Ta₃₀", "note": "In 2 of 6 places it took a host atom's site. Its record has doubts on 1 of 6 places.", "r²SCAN": 1.87, "PBEsol": 1.94, "RPBE": 1.74}, {"member": "amorphous Ru₇₂B₂₈", "note": "In 3 of 6 places it took a host atom's site.", "r²SCAN": 1.51, "PBEsol": 1.58}, {"member": "amorphous Ru₈₀P₂₀", "note": "In 2 of 6 places it took a host atom's site.", "PBEsol": 1.34, "RPBE": 1.13}, {"member": "amorphous TaB₂", "note": "In 1 of 6 places it took a host atom's site. Its record has doubts on 2 of 6 places.", "r²SCAN": 1.93, "PBEsol": 1.88, "RPBE": 1.78}, {"member": "amorphous TaC", "note": "Its record has doubts on 4 of 6 places.", "r²SCAN": 1.44, "PBEsol": 1.55, "RPBE": 1.34}, {"member": "amorphous TaN", "note": "In 1 of 6 places it took a host atom's site. Its record has doubts on 2 of 6 places.", "r²SCAN": 2.2, "PBEsol": 2.19, "RPBE": 2.03}, {"member": "amorphous Ta₂N", "note": "In 2 of 6 places it took a host atom's site. Its record has doubts on 2 of 6 places.", "r²SCAN": 1.67, "PBEsol": 1.78, "RPBE": 1.55}, {"member": "amorphous Ta₃₆Si₁₄N₅₀", "note": "Its record has doubts on 3 of 6 places.", "PBEsol": 1.42, "RPBE": 1.32}, {"member": "amorphous Ta₃₉Al₁₄N₄₇", "note": "Its record has doubts on 2 of 6 places.", "PBEsol": 1.0, "RPBE": 0.97}, {"member": "amorphous Ta₄N", "note": "In 1 of 6 places it took a host atom's site. Its record has doubts on 1 of 6 places.", "r²SCAN": 2.23, "PBEsol": 2.23, "RPBE": 2.06}, {"member": "amorphous Ta₄N₅", "note": "Its record has doubts on 1 of 6 places.", "PBEsol": 1.41, "RPBE": 1.29}, {"member": "amorphous Ta₄₀W₃₅Si₂₅", "note": "Its record has doubts on 3 of 6 places.", "r²SCAN": 1.25, "PBEsol": 1.24, "RPBE": 1.17}, {"member": "amorphous Ta₅₀C₂₅N₂₅", "note": "Its record has doubts on 4 of 6 places.", "r²SCAN": 1.71, "PBEsol": 1.67, "RPBE": 1.55}, {"member": "amorphous Ta₅₀N₃₂O₁₈", "note": "In 1 of 6 places it took a host atom's site. Its record has doubts on 1 of 6 places.", "r²SCAN": 1.19, "RPBE": 1.17}, {"member": "amorphous Ta₅₀Si₂₀N₃₀", "note": "In 3 of 6 places it took a host atom's site. Its record has doubts on 2 of 6 places.", "r²SCAN": 1.43, "PBEsol": 1.38, "RPBE": 1.29}, {"member": "amorphous Ta₇₅Si₂₅", "note": "In 1 of 6 places it took a host atom's site.", "PBEsol": 1.08, "RPBE": 1.04}, {"member": "amorphous TiB₂", "note": "In 3 of 6 places it took a host atom's site. Its record has doubts on 4 of 6 places.", "r²SCAN": 1.43, "RPBE": 1.36}, {"member": "amorphous TiN", "note": "3 of 4 places gave a value. In 1 of 4 places it took a host atom's site. Its record has doubts on 2 of 4 places.", "r²SCAN": 2.14, "PBEsol": 2.28, "RPBE": 1.98}, {"member": "amorphous TiSi", "note": "In 2 of 6 places it took a host atom's site.", "r²SCAN": 1.14, "PBEsol": 1.14, "RPBE": 1.05}, {"member": "amorphous Ti₃₅Al₁₅N₅₀", "note": "In 1 of 6 places it took a host atom's site. Its record has doubts on 1 of 6 places.", "r²SCAN": 1.68, "PBEsol": 1.61, "RPBE": 1.56}, {"member": "amorphous Ti₃₅Si₂₂N₄₃"}, {"member": "amorphous Ti₃₇Al₂₇C₃₆", "note": "Its record has doubts on 1 of 6 places.", "r²SCAN": 0.68, "PBEsol": 0.7, "RPBE": 0.6}, {"member": "amorphous Ti₃₈B₂₅N₃₇", "PBEsol": 1.26, "RPBE": 1.17}, {"member": "amorphous Ti₄₂C₁₇N₄₁", "note": "5 of 6 places gave a value. Its record has doubts on 3 of 6 places.", "r²SCAN": 1.1, "PBEsol": 1.14, "RPBE": 1.07}, {"member": "amorphous Ti₄₂Si₈N₅₀", "note": "Its record has doubts on 3 of 6 places.", "r²SCAN": 1.27, "PBEsol": 1.07, "RPBE": 1.09}, {"member": "amorphous Ti₄₇N₃₃O₂₀", "note": "In 1 of 6 places it took a host atom's site. Its record has doubts on 1 of 6 places."}, {"member": "amorphous Ti₆₀Ni₄₀"}, {"member": "amorphous VN"}, {"member": "amorphous WN", "note": "Its record has doubts on 2 of 6 places.", "PBEsol": 1.43, "RPBE": 1.35}, {"member": "amorphous WSi₂", "note": "In 1 of 6 places it took a host atom's site. Its record has doubts on 1 of 6 places.", "r²SCAN": 0.99, "PBEsol": 1.09, "RPBE": 0.89}, {"member": "amorphous W₂C", "note": "In 2 of 6 places it took a host atom's site. Its record has doubts on 2 of 6 places.", "r²SCAN": 2.03, "PBEsol": 2.01, "RPBE": 1.92}, {"member": "amorphous W₂N", "note": "Its record has doubts on 3 of 6 places.", "PBEsol": 1.91, "RPBE": 1.72}, {"member": "amorphous W₃₆Si₁₄N₅₀", "note": "Its record has doubts on 1 of 6 places.", "r²SCAN": 0.98, "RPBE": 0.9}, {"member": "amorphous W₄N", "note": "In 1 of 6 places it took a host atom's site. Its record has doubts on 2 of 6 places.", "r²SCAN": 2.07, "PBEsol": 2.03, "RPBE": 1.93}, {"member": "amorphous W₅₀Si₂₀N₃₀", "note": "In 3 of 6 places it took a host atom's site. Its record has doubts on 2 of 6 places.", "r²SCAN": 1.46}, {"member": "amorphous W₆₄B₂₀N₁₆", "note": "In 3 of 6 places it took a host atom's site. Its record has doubts on 1 of 6 places.", "r²SCAN": 1.65, "RPBE": 1.53}, {"member": "amorphous ZrB₂", "r²SCAN": 1.94, "PBEsol": 2.15}, {"member": "amorphous Zr₄₁Si₁₁N₄₈", "note": "In 1 of 6 places it took a host atom's site. Its record has doubts on 1 of 6 places.", "r²SCAN": 1.38, "PBEsol": 1.34, "RPBE": 1.28}]}, {"quantity": "the mean energy at that hop's top, against the guest's element, in eV", "methods_and_checks": [{"for": ["amorphous Al₆₀Ti₄₀", "amorphous Co₅₀Ta₅₀", "amorphous Co₅₀Ti₅₀", "amorphous Co₅₀Zr₅₀", "amorphous Co₅₅W₄₅", "amorphous Cu₅₀Ta₅₀", "amorphous Cu₅₀Zr₅₀", "amorphous Ir₄₅Ta₅₅", "amorphous Ni₅₀Ta₅₀", "amorphous Ni₅₀Zr₅₀", "amorphous Ni₅₅W₄₅", "amorphous Ru₅₀Ta₅₀", "amorphous Ru₅₀Ti₅₀", "amorphous Ru₅₀Zr₅₀", "amorphous Ru₇₀Ta₃₀", "amorphous Ti₆₀Ni₄₀"], "about": "Plane-wave PAW DFT, on paths that a learned potential proposed, in cells of 100 to 120 atoms that learned potentials quenched. The other methods are single points on them, and PBEsol's and RPBE's are scaled to their own volumes. This missed its check. In 16 scored cases in glasses of metals alone, the main method's mean barrier was on average 48% from the measured activation energy of diffusion (Hahn et al., 1987; Dörner and Mehrer, 1991; Sharma et al., 1994; Faupel et al., 2003; Rigoni et al., 2024), and too low in all, where our mark was 20%. So these single hops' barriers and rates shouldn't be taken for those of long-range diffusion. Changes between guests in one glass were off by a mean of 0.18 eV, or 65% of their measured size, and 8 of the 8 over 0.3 eV had the right sign. Ag's mean barrier in CuZr was 32% over a doubtful measurement that we had set aside beforehand. No solution energy was checked. Sites differ, so in nitrides and carbides a case's mean solution energy has a standard error of about 0.24 eV (34% of its typical size), and its mean barrier one of 0.23 eV (18%). In other hosts those are 0.16 eV (26%) and 0.18 eV (16%)."}, {"for": ["amorphous Co₂₀Fe₆₀B₂₀", "amorphous Co₆₉W₁₄P₁₇", "amorphous Pd₈₀Si₂₀", "amorphous Ru₇₂B₂₈", "amorphous Ru₈₀P₂₀"], "about": "Plane-wave PAW DFT, on paths that a learned potential proposed, in cells of 100 to 120 atoms that learned potentials quenched. The other methods are single points on them, and PBEsol's and RPBE's are scaled to their own volumes. This missed its check. In 16 scored cases in Pd–Cu–Si and Fe–Ni–B glasses, the main method's mean barrier was on average 58% from the measured activation energy of diffusion (as tabulated by Faupel et al., Rev. Mod. Phys., 2003), and too low in all, where our mark was 25%. So these single hops' barriers and rates shouldn't be taken for those of long-range diffusion. Changes between guests in one glass were off by a mean of 0.84 eV, or 95% of their measured size, and 29 of the 45 over 0.3 eV had the right sign. No solution energy was checked. Sites differ, so in nitrides and carbides a case's mean solution energy has a standard error of about 0.24 eV (34% of its typical size), and its mean barrier one of 0.23 eV (18%). In other hosts those are 0.16 eV (26%) and 0.18 eV (16%)."}, {"for": ["amorphous Hf₄₁Si₁₁N₄₈", "amorphous MoN", "amorphous Mo₂C", "amorphous Mo₃₆Si₁₈N₄₆", "amorphous NbN", "amorphous Ru₃₇Ta₃₇N₂₆", "amorphous Ru₄₆W₂₈N₂₆", "amorphous TaB₂", "amorphous TaC", "amorphous TaN", "amorphous Ta₂N", "amorphous Ta₃₆Si₁₄N₅₀", "amorphous Ta₃₉Al₁₄N₄₇", "amorphous Ta₄N", "amorphous Ta₄N₅", "amorphous Ta₄₀W₃₅Si₂₅", "amorphous Ta₅₀C₂₅N₂₅", "amorphous Ta₅₀N₃₂O₁₈", "amorphous Ta₅₀Si₂₀N₃₀", "amorphous Ta₇₅Si₂₅", "amorphous TiB₂", "amorphous TiN", "amorphous TiSi", "amorphous Ti₃₅Al₁₅N₅₀", "amorphous Ti₃₅Si₂₂N₄₃", "amorphous Ti₃₇Al₂₇C₃₆", "amorphous Ti₃₈B₂₅N₃₇", "amorphous Ti₄₂C₁₇N₄₁", "amorphous Ti₄₂Si₈N₅₀", "amorphous Ti₄₇N₃₃O₂₀", "amorphous VN", "amorphous WN", "amorphous WSi₂", "amorphous W₂C", "amorphous W₂N", "amorphous W₃₆Si₁₄N₅₀", "amorphous W₄N", "amorphous W₅₀Si₂₀N₃₀", "amorphous W₆₄B₂₀N₁₆", "amorphous ZrB₂", "amorphous Zr₄₁Si₁₁N₄₈"], "about": "Plane-wave PAW DFT, on paths that a learned potential proposed, in cells of 100 to 120 atoms that learned potentials quenched. The other methods are single points on them, and PBEsol's and RPBE's are scaled to their own volumes. This missed its check. It rests on three loose measurements of Cu's activation energy, with a mark of 25% on average. The last probably includes the energy of solution, and our mean top over the element is 58% under it. We found no value that we could use for amorphous Ta–N, Ta–Si–N, Ti–Si–N, W–N or a carbide. In 32 scored cases in metallic glasses the same barrier was on average 53% off, and too low in all. So these single hops' barriers and rates shouldn't be taken for those of long-range diffusion. No solution energy was checked. Sites differ, so in nitrides and carbides a case's mean solution energy has a standard error of about 0.24 eV (34% of its typical size), and its mean barrier one of 0.23 eV (18%). In other hosts those are 0.16 eV (26%) and 0.18 eV (16%)."}]}]}